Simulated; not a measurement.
{"formula": "K7O2I2Br", "space_group": "I4/mmm", "property": "electric field gradients and quadrupole couplings", "method": {"name": "r²SCAN+rVV10", "program": "dft", "known_error": "In our tests on 74 crystals, 83 quadrupole couplings of various elements lay typically 10% from the measured ones, and within 25% four times in five, though small ones can be far off."}, "notes": ["The gradients are for atoms at rest. Vzz is the tensor's principal value of largest size. A coupling is the size of eQVzz/h, for the isotope's tabulated quadrupole moment Q (Stone, IAEA, INDC(NDS)-0833, 2021). A site's number counts its element's sites in the structure's order.", "Spin–orbit coupling is left out, which can move the gradients at and beside I. In our tests it moved some heavy elements' by next to nothing, and Bi's in Bi₂Se₃ by over half.", "The remaining notes are on the crystal's structure and ground state.", "The gap in r²SCAN+rVV10 is typically 20 to 30% too narrow, by our tests."], "structure": {"cell": {"a": 5.188, "c": 27.531}, "sites": [["K", "2a", 0, 0, 0], ["K", "4e", 0, 0, 0.1866], ["K", "8g", 0, 0.5, 0.0914], ["O", "4e", 0, 0, 0.0941], ["I", "4e", 0, 0, 0.3157], ["Br", "2b", 0, 0, 0.5]], "relaxed_in": "r²SCAN+rVV10", "starting_structure": "a calculated one from the Alexandria database"}, "values": {"sites": {"K1": {"Vzz_1e21_V_per_m2": -9.62, "asymmetry": 0.0, "isotope": "39K", "quadrupole_coupling_size_MHz": 14.0, "highest_NQR_line_MHz": 7.01}, "K2": {"Vzz_1e21_V_per_m2": -4.38, "asymmetry": 0.0, "isotope": "39K", "quadrupole_coupling_size_MHz": 6.39, "highest_NQR_line_MHz": 3.2}, "K3": {"Vzz_1e21_V_per_m2": -9.0, "asymmetry": 0.03, "isotope": "39K", "quadrupole_coupling_size_MHz": 13.1, "highest_NQR_line_MHz": 6.56}, "O": {"Vzz_1e21_V_per_m2": 0.21, "asymmetry": 0.0, "isotope": "17O", "quadrupole_coupling_size_MHz": 0.128, "highest_NQR_line_MHz": 0.039}, "I": {"Vzz_1e21_V_per_m2": -0.9, "asymmetry": 0.0, "isotope": "127I", "quadrupole_coupling_size_MHz": 15.0, "highest_NQR_line_MHz": 4.5}, "Br": {"Vzz_1e21_V_per_m2": -1.45, "asymmetry": 0.0, "Vzz_axis": "along c", "isotope": "79Br", "quadrupole_coupling_size_MHz": 10.8, "highest_NQR_line_MHz": 5.4}}}, "ground_state": {"method": "r²SCAN+rVV10", "program": "dft", "energy_above_hull_meV_per_atom": 5, "magnetic_order": "none"}, "notes_on_the_results": {"notes": ["By Löwdin's projections, Br's p orbital along the axis of Vzz holds 1.92 electrons, and the two across it 1.91 each on average. These counts move charge from anions to cations, so they compare only between sites with like neighbours, and to about 0.03 electron. In our tests an imbalance of under 0.2 electron followed the gradient poorly."]}, "run_times": {"this_property": ["r²SCAN+rVV10 single point with electric field gradients (12 atoms, 100 k-points): 19 s on 4 vCPUs (Intel Xeon).", "r²SCAN+rVV10 single point (12 atoms, 100 k-points): 22 s on 4 vCPUs (Intel Xeon).", "Together these used 2.7 vCPU-minutes."]}}